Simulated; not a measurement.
{"formula": "MgO", "space_group": "Fm-3m", "property": "sound speeds, the Debye temperature, and rough estimates of the thermal conductivity", "method": {"name": "Christoffel's equation for sound, starting from the crystal as relaxed in r²SCAN+rVV10", "program": "dft", "run_in": "r²SCAN+rVV10", "by_quantity": ["Debye temperature, longitudinal speed of sound, transverse speed of sound: r²SCAN+rVV10, from the elastic constants"], "in_general": "The elastic constants, from strained cells in the ground state's own method, give the speeds and the Debye temperature. Cahill's model gives the conductivity of a glass, and Slack's formula a rough one for the crystal, with no scattering calculated and the anharmonicity guessed from Poisson's ratio. In our test on 51 measured crystals, with r²SCAN's elastic constants, Slack's was typically off by a factor of 2.6, either way. The ground state's own program gives the stresses. Our own scripts fit the elastic constants to them, and apply the published formulas."}, "values": {"longitudinal_sound_speed_of_a_polycrystal_in_km/s": 9.88, "shear_sound_speed_of_a_polycrystal_in_km/s": 6.17, "Debye_mean_of_the_sound_speeds_in_km/s": 6.78, "highest_sound_speed_in_any_direction_in_km/s": 10.23, "lowest_sound_speed_in_any_direction_in_km/s": 5.59, "acoustic_impedance_of_a_polycrystal_in_MRayl": 35.8, "Debye_temperature_from_the_elastic_constants_in_K": 962, "least_lattice_thermal_conductivity_at_300_K_by_Cahill's_model_in_W/(m_K)": 1.74, "lattice_thermal_conductivity_at_300_K_by_Slack's_formula_in_W/(m_K)": 178.3}, "structure": {"cell": {"a": 4.195}, "sites": [["Mg", "4a", 0, 0, 0], ["O", "4b", 0.5, 0.5, 0.5]], "relaxed_in": "r²SCAN+rVV10", "starting_structure": "a measured one from the Crystallography Open Database"}, "notes_on_the_results": {"notes": ["Sound, from the elastic constants by the DFT code's r²SCAN+rVV10: in a polycrystal 9.88 km/s lengthwise and 6.17 in shear, from a bulk modulus of 170 GPa, a shear modulus of 138 GPa and a density of 3.63 g/cm³. Its acoustic impedance is 35.8 MRayl.", "The three waves' speeds in km/s are 9.41, 6.59 and 6.59 along a. Over all directions they range from 5.59 to 10.23.", "Debye temperature: 962 K, from a mean speed of 6.78 km/s, which is over the single crystal's directions and weights the slowest waves most.", "Cahill's model gives 1.74 W/(m K) at 300 K for the conductivity that its lattice would have as a glass, which is roughly the least that it could have.", "Slack's formula gives 180 W/(m K) at 300 K, for 2 atoms in the primitive cell and a Grüneisen parameter of 1.21, which is only guessed from Poisson's ratio, 0.18. No scattering of phonons was calculated."]}, "run_times": {"this_calculation": ["r²SCAN+rVV10 relaxation in a fixed cell for the elastic constants, 2 runs (2 atoms, 10×10×10 k-mesh, 1 step): 2 s each on 4 vCPUs (Intel Xeon)."]}}